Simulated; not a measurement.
{"material": "AlN with Si on 6.25% of the cation sites and compensating vacancies on 2.08% of the cation sites, as a (0001) film at 0% biaxial strain", "series": ["AlN with 3 X on cation sites and 1 cation vacancy, in a cell of 48 formula units, as a film at 0% strain: the element X changes", "AlN with 3 Si on cation sites and 1 cation vacancy, in a cell of 48 formula units, as a film: the strain changes"], "method": "Plane-wave PAW DFT in our DFT code, with static nuclei, in a neutral periodic cell of 48 formula units, Al44Si3N48. Structures were searched with the learned potential PET-MAD, which also proposed the steps, and relaxed on r²SCAN+rVV10's forces at the k-point (¼, ¼, ¼). Values in r²SCAN, PBEsol and LDA are each relaxed again in that functional, on its own lattice, and HSE06's are single points on the r²SCAN+rVV10 structures. Energies, gaps and charges are taken on four k-points that include Γ, after a search for lower electronic states, which also tries spin in the main method, and in the others if the gap is narrow. A gap is between the last filled and the first empty level there, a defect's included. The smooth cutoff is centred at 570 eV, or 510 eV in HSE06. The film is a bulk cell with no surfaces, whose plane is held at this strain from the same composition's stress-free wurtzite phase (positive is tensile). Its height is free. The cations are in one fixed quasi-random arrangement. Coordinations are Hoppe's effective ones, with their weighted bond lengths. PET-MAD tried each compensating vacancy or guest anion on each site in turn, separately in each stress-free phase. The layered structure is the wurtzite's own cell, relaxed with each column's mean buckling held at zero, so it needn't be a minimum. Two cells' levels are lined up by the mean electrostatic potential at their N atoms. There is no vibrational, surface or interface energy.", "known_errors": ["The checks against measurements give mean differences, for r²SCAN+rVV10 unless another method is named. Our marks were set beforehand. A value's is in brackets, and changes between compositions or stresses have to be within 50% of their size, with 80% going the right way.", "The lattice constant a, against AlScN and GaScN films: 0.8% off on 13 values (mark 1%); the changes are 31% off; 9 of 9 go the right way. This met our marks.", "The ratio c/a, against AlScN, AlBN, GaScN and ZnMgO films: 0.9% off on 20 values (mark 1.5%); the changes are 33% off; 12 of 12 go the right way. This met our marks.", "The HSE06 gap, against AlScN, AlBN, AlYN and ZnMgO films: 12% off on 13 values (mark 10%); the changes are 39% off; 7 of 8 go the right way. This missed our marks.", "The dopant's share past which rock salt is lower than wurtzite, against where it first appears in films: 33% off on 4 values (mark 25%). This missed our marks. It's 49% against 35 to 40% in AlScN, 37% against 58% in ZnMgO, and 19% against 30% in AlCrN.", "Other dopants weren't checked, nor the effects of vacancies or strain.", "VASP's r²SCAN+rVV10 differs by 1% on 7 energies (of 339 meV per formula unit on average).", "In undoped crystals, on 33 energies (of 350 meV per formula unit on average), the differences from the RPA are 3% for r²SCAN+rVV10, 5% for r²SCAN, 9% for PBEsol, 6% for LDA and 4% for HSE06.", "A doped cell's stress-free phases are searched twice, the second time harder. So a lower form may remain.", "Another quasi-random arrangement of the dopants changed 36 energies between phases by 5% on average, and 27 meV per formula unit at most."], "energy_over_the_wurtzite_phase_meV_per_formula_unit": {"layered hexagonal (held flat)": {"r²SCAN+rVV10": 407.2, "r²SCAN": 412.5, "PBEsol": 370.3, "LDA": 376.9, "HSE06": 404.3, "methods_agree_on_the_sign": "yes"}}, "lowest_of_these": {"r²SCAN+rVV10": "wurtzite", "r²SCAN": "wurtzite", "PBEsol": "wurtzite", "LDA": "wurtzite", "HSE06": "wurtzite"}, "changes": {"from": "AlN with Si on 6.25% of the cation sites and compensating vacancies on 2.08% of the cation sites, stress-free", "the layered hexagonal (held flat) phase's energy over the wurtzite phase's, in meV per formula unit": {"r²SCAN+rVV10": 190.2, "r²SCAN": 185.2, "PBEsol": 187.9, "LDA": 198.4, "HSE06": 189.2, "methods_agree_on_the_sign": "yes"}, "the wurtzite phase's gap, in eV": {"r²SCAN+rVV10": 0.0, "r²SCAN": 0.0, "PBEsol": 0.0, "LDA": 0.0, "HSE06": 0.0, "methods_agree_on_the_sign": "too close to tell"}, "the wurtzite phase's last filled and first empty levels, in eV": {"HSE06": [0.0, 0.0]}}, "phases": {"wurtzite": {"search": "PET-MAD relaxed 17 starts, of which 17 kept this phase, and r²SCAN+rVV10 refined 1.", "r²SCAN+rVV10": {"a_A": 3.095, "c_A": 4.966, "c_over_a": 1.604, "mean_u": 0.3816, "least_and_most_buckling_of_a_column_A": [0.38, 0.69], "volume_per_cation_site_A3": 20.59, "by_element": {"Al": {"coordination": 4.0, "bond_A": 1.885, "bader_charge_e": 2.5}, "Si": {"coordination": 3.9, "bond_A": 1.764, "bader_charge_e": 3.16}, "N": {"coordination": 3.9, "bond_A": 1.875, "bader_charge_e": -2.49}}, "mean_stress_in_the_plane_GPa": 0.0}, "r²SCAN": {"a_A": 3.098, "c_A": 4.972}, "PBEsol": {"a_A": 3.104, "c_A": 4.976}, "LDA": {"a_A": 3.08, "c_A": 4.937}, "gap_eV": {"r²SCAN+rVV10": 3.27, "r²SCAN": 3.27, "PBEsol": 2.6, "LDA": 2.86, "HSE06": 4.03}, "lowest_sites_found": [{"what": "cation vacancy", "bonded_sites": ["N", "N", "N", "N"], "nearest_dopant_A": 3.1}]}, "layered hexagonal (held flat)": {"r²SCAN+rVV10": {"a_A": 3.095, "c_A": 4.422, "c_over_a": 1.429, "mean_u": 0.5, "least_and_most_buckling_of_a_column_A": [0.0, 0.0], "volume_per_cation_site_A3": 18.34, "by_element": {"Al": {"coordination": 3.6, "bond_A": 1.823, "bader_charge_e": 2.53}, "Si": {"coordination": 3.6, "bond_A": 1.715, "bader_charge_e": 3.2}, "N": {"coordination": 3.5, "bond_A": 1.815, "bader_charge_e": -2.52}}, "mean_stress_in_the_plane_GPa": -31.3}, "r²SCAN": {"a_A": 3.098, "c_A": 4.44}, "PBEsol": {"a_A": 3.104, "c_A": 4.419}, "LDA": {"a_A": 3.08, "c_A": 4.369}, "gap_eV": {"r²SCAN+rVV10": 3.91, "r²SCAN": 3.9, "PBEsol": 3.22, "LDA": 3.51, "HSE06": 4.64}, "last_filled_and_first_empty_levels'_shifts_from_the_wurtzite_phase_eV": {"HSE06": [0.13, 0.74]}}}, "r²SCAN+rVV10_structure_of_the_wurtzite_phase": {"cell_A": [[9.285, 0.0, 0.0], [0.0, 10.721, 0.0], [0.0, 0.0, 9.931]], "fractional_positions": {"Al": "0.0000 0.9998 0.0002; 0.1663 0.2499 0.0016; 0.9983 0.1680 0.2519; 0.1669 0.4176 0.2536; 0.0006 0.0015 0.5017; 0.1652 0.2516 0.4995; 0.9993 0.1666 0.7505; 0.1655 0.4157 0.7498; 0.9992 0.4993 0.0001; 0.1666 0.7498 0.9997; 0.9997 0.6650 0.2502; 0.1681 0.9178 0.2498; 0.9959 0.4989 0.4990; 0.1683 0.7477 0.5004; 0.9987 0.6658 0.7493; 0.1659 0.9150 0.7495; 0.3333 0.9999 0.0004; 0.4997 0.2483 0.9994; 0.3359 0.1676 0.2512; 0.5008 0.4189 0.2552; 0.5040 0.2546 0.4997; 0.3324 0.1694 0.7496; 0.3309 0.4994 0.9997; 0.5008 0.7497 0.9980; 0.3335 0.6642 0.2502; 0.5004 0.9164 0.2511; 0.3396 0.4965 0.4987; 0.5005 0.7467 0.4977; 0.3357 0.6655 0.7500; 0.5017 0.9152 0.7484; 0.6666 0.0000 0.0003; 0.8334 0.2509 0.0006; 0.6670 0.1682 0.2510; 0.8323 0.4196 0.2569; 0.6677 0.0010 0.5002; 0.8333 0.2547 0.4985; 0.6686 0.1682 0.7506; 0.8295 0.4169 0.7459; 0.6671 0.5019 0.9912; 0.8319 0.7494 0.9980; 0.8321 0.9156 0.2521; 0.8310 0.7477 0.4970; 0.6648 0.6626 0.7470; 0.8324 0.9150 0.7491", "Si": "0.3333 0.0003 0.5013; 0.5026 0.4179 0.7518; 0.6660 0.6679 0.2524", "N": "0.9997 0.9983 0.1919; 0.1680 0.2494 0.1932; 0.0018 0.1643 0.4416; 0.1679 0.4185 0.4443; 0.0005 0.9985 0.6918; 0.1665 0.2493 0.6904; 0.0004 0.1660 0.9416; 0.1660 0.4157 0.9400; 0.0011 0.5009 0.1894; 0.1672 0.7514 0.1913; 0.0014 0.6694 0.4398; 0.1771 0.9205 0.4451; 0.0002 0.5005 0.6917; 0.1682 0.7483 0.6908; 0.9997 0.6674 0.9407; 0.1678 0.9168 0.9394; 0.3348 0.9996 0.1905; 0.5013 0.2507 0.1881; 0.3337 0.1554 0.4463; 0.4837 0.4063 0.4336; 0.3341 0.0008 0.6811; 0.4999 0.2588 0.6956; 0.3326 0.1651 0.9391; 0.4955 0.4142 0.9341; 0.3331 0.5005 0.1877; 0.5066 0.7468 0.1907; 0.3333 0.6658 0.4406; 0.4887 0.9222 0.4448; 0.3426 0.4947 0.6959; 0.5000 0.7498 0.6880; 0.3336 0.6667 0.9404; 0.4988 0.9169 0.9391; 0.6660 0.9991 0.1922; 0.8319 0.2510 0.1899; 0.6664 0.1653 0.4418; 0.8470 0.4108 0.4369; 0.6655 0.0009 0.6906; 0.8338 0.2488 0.6910; 0.6666 0.1661 0.9404; 0.8344 0.4159 0.9410; 0.6653 0.5119 0.1886; 0.8254 0.7457 0.1904; 0.6650 0.6899 0.4208; 0.8360 0.9181 0.4421; 0.6559 0.4948 0.7166; 0.8312 0.7480 0.6886; 0.6658 0.6700 0.9387; 0.8332 0.9165 0.9408"}}, "run_times": ["one phase's search with PET-MAD, and its r²SCAN+rVV10 relaxations in our DFT code, 2 runs (95 atoms): 412 to 683 s each on 8 vCPUs (AMD EPYC).", "one phase's r²SCAN+rVV10 relaxations in our DFT code as a clamped film, with starts and steps from PET-MAD (95 atoms): 125 s on 8 vCPUs (Intel Xeon).", "one route's r²SCAN+rVV10 relaxations and elastic bands in our DFT code, with starts and steps from PET-MAD (95 atoms): 433 s on 8 vCPUs (AMD EPYC 9755).", "r²SCAN+rVV10 single points in our DFT code, with a search for lower electronic states and Bader charges (95 atoms): 296 s on 8 vCPUs (AMD EPYC 9755).", "the phases, bands and saddle relaxed again in r²SCAN, in our DFT code, with steps from PET-MAD (95 atoms): 419 s on 8 vCPUs (AMD EPYC 9755).", "r²SCAN single points in our DFT code, with a search for lower electronic states (95 atoms): 52 s on 8 vCPUs (AMD EPYC 9755).", "the phases, bands and saddle relaxed again in PBEsol, in our DFT code, with steps from PET-MAD (95 atoms): 253 s on 8 vCPUs (AMD EPYC 9755).", "PBEsol single points in our DFT code, with a search for lower electronic states (95 atoms): 32 s on 8 vCPUs (AMD EPYC 9755).", "the phases, bands and saddle relaxed again in LDA, in our DFT code, with steps from PET-MAD (95 atoms): 303 s on 8 vCPUs (AMD EPYC 9755).", "LDA single points in our DFT code, with a search for lower electronic states (95 atoms): 34 s on 8 vCPUs (AMD EPYC 9755).", "HSE06 single points in our DFT code, with a search for lower electronic states (95 atoms): 20 s on one H100."]}